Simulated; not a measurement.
{"formula": "SrCaMg4", "space_group": "F-43m", "property": "plasma frequency and Fermi velocity", "method": {"name": "r²SCAN", "program": "The DFT code and BoltzTraP2 26.3.1", "known_error": "In our tests on 28 metals, its plasma frequencies missed the measured ones by 13% in the median and were mostly too high, most of all in the magnets Fe and FeSn, at 1.7 and 2.6 times the measured."}, "notes": ["BoltzTraP2 interpolated the bands from 286 irreducible k-points. The sums over the Fermi surface are at 300 K, without spin–orbit coupling. The plasma frequency is Drude's, unscreened. All electrons are taken to have one mean free path λ, which isn't calculated. Correlations that make electrons heavier are left out."], "structure": {"cell": {"a": 8.95}, "sites": [["Sr", "4a", 0, 0, 0], ["Ca", "4c", 0.25, 0.25, 0.25], ["Mg", "16e", 0.6247, 0.6247, 0.6247]], "relaxed_in": "r²SCAN", "starting_structure": "a calculated one from the Alexandria database"}, "values": {"plasma_frequency_eV": 4.68, "rms_fermi_velocity_1e5_m_per_s": 5.71, "resistivity_times_mean_free_path_1e-16_ohm_m2": 14.6}, "ground_state": {"method": "r²SCAN", "program": "dft", "energy_above_hull_meV_per_atom": 7, "magnetic_order": "none"}, "notes_on_the_results": {"notes": ["On their own k-mesh, these sums have 0.77 states per eV and atom at the Fermi level."]}, "run_times": {"this_property": ["r²SCAN single point with band energies, 3 runs (6 atoms, 7×7×7 k-mesh): from 10 s (bands at 22 k-points) to 16 s (bands at 120 k-points) on 4 vCPUs (AMD EPYC), summing to 41 s.", "r²SCAN single point with band energies, 4 runs (6 atoms, 7×7×7 k-mesh): from 7 s (bands at 286 k-points) to 13 s (bands at 320 k-points) on 16 vCPUs (AMD EPYC), summing to 42 s.", "BoltzTraP2, band interpolation and Boltzmann transport, 4 runs (6 atoms, 6 bands): from 10 s (22 irreducible k-points) to 12 s (120 irreducible k-points) on 4 vCPUs (AMD EPYC), summing to 42 s.", "Together these used 17 vCPU-minutes."]}}